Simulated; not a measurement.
{"defect": "interstitial O", "place": "1.7 Å into the amorphous Hf₀.₅Zr₀.₅O₂ from interface 2, the first interface of SiO₂ with Hf₀.₅Zr₀.₅O₂", "stack": "Hf₀.₅Zr₀.₅O₂/SiO₂ on Si(001)", "series": ["interstitial O in a stack of Hf₀.₅Zr₀.₅O₂/SiO₂ on Si(001), by its depth at interface 2, the first interface of SiO₂ with Hf₀.₅Zr₀.₅O₂"], "model": "The clean cell has 289 atoms and is 10.9 × 10.9 Å in the plane. It repeats 16 Å of Si, 6 Å of amorphous SiO₂, 10 Å of amorphous Hf₀.₅Zr₀.₅O₂ and 6 Å of amorphous SiO₂, with no vacuum. The cell is a periodic stack of 16 Å of Si(001), at its own r²SCAN lattice in the plane, and 10 Å of amorphous Hf₀.₅Zr₀.₅O₂, of about 7.5 g/cm³, with 6 Å of amorphous SiO₂ between them on each side. The channel's two faces have 24 Si–O and 4 Si–H bonds, and 2 Si–Si between their own atoms. The film has just enough oxygen to close every shell. The learned potentials NEP89 and PET-MAD melted the film and cooled it over about 160 ps, with restraints that kept the faces' chosen bonds, the layers and a small dipole, and kept it from crystallising. It was chosen from several such quenches for a clean gap and a weak field in the channel, in r²SCAN, as HfO₂/SiO₂ on Si(001), whose elements were then changed. r²SCAN made and undid 12 defects in it, to let it settle, and relaxed its atoms and its period. A real interface has many local structures, and this is only one model.", "method": "Plane-wave PAW DFT in our DFT code, with waves that fade out about a cutoff of 510 eV and end at 561, the one k-point (¼, ¼, ¼) and 0.01 eV of Gaussian smearing. The meta-GGA r²SCAN and the screened hybrid HSE06 each relaxed all the atoms, at a fixed lattice. The learned potential PET-MAD, which knows no charge, relaxed 74 starts near this site and proposed 32 forms. Rough neutral single points, and then the relaxed states' orbitals, suggested which charges could be stable with the Fermi level between about -1.6 and 2.7 eV on HSE06's scale below. No charge past ±4 was tried, nor past ±2 in a cell that differs from the clean one only by an O atom or an added H. r²SCAN relaxed the likeliest forms, and some that were built by rule, with the charge 0, −1 or −2. In each charge that it held, it also relaxed any new form among the lowest two that another learned potential found from those forms and 32 or more distortions. That search had two rounds, whose starts and forms are counted together, repeats included. The second had more and other distortions, and handed up to twice as many forms to r²SCAN. HSE06 relaxed the lowest of them and further starts, with the charge −1 or −2. Each charge's lowest state was then solved again, in every functional, with a free spin and a search for lower electronic states. A charge counts only if it stays at the defect. Its periodic images are removed by this study's own solution of Komsa and Pasquarello's model, with a Gaussian charge and a fitted dipole between layers of calculated permittivity, lined up at the far atoms. As a check, HSE06 relaxed each state again in a cell of twice the area, without that search. A layer's band edges are calculated apart, in the same functional on a k-mesh, and lined up by the potential at its inner atoms. They are the bulk material's, and lack a thin layer's confinement, though a monolayer's are those of the lone sheet. A crystal's have r²SCAN's shift from spin–orbit coupling, which nothing else has, and a glass's lie in the tails of its bands. No energy has vibrations or temperature.", "known_errors": "Against 10 measured levels of dangling bonds at Si and SiC under SiO₂, HSE06 was 0.58 eV off on average (28% of the gap). That failed our check, as it did no better between like cases than predicting no change. On Si its +1/0 levels were on average 0.31 eV too low (28%), and its 0/−1 levels 0.13 eV too high (12%). On SiC those of a C adatom over a second-layer C, which may not be the measured centre, were 2.01 eV too high (62%). Against 46 measured levels of main-group defects in bulk crystals, placed in the middle of such stacks' channels, HSE06 gave a value for 43, and was 0.13 eV off on average (7% of the gap). That missed our marks, but beat predicting no change between like cases. Against 24 measured levels of transition metals placed likewise, HSE06 was 0.18 eV off on average (13% of the gap). That passed our check. Against 9 measured levels in insulators, which are less surely assigned, HSE06 gave a value for 7, and was 0.54 eV off on average (8% of the insulator's calculated gap), mostly too low. That missed our marks, but beat predicting no change between like cases. Against 36 measured valence offsets at insulators, HSE06 was 0.73 eV off on average (36% of their size), mostly too low. That missed our marks, but beat predicting no change between like cases. HSE06's isotropic hyperfine couplings were a median of 22% from 9 measured ones. That missed our marks, but beat predicting no change between like cases. This stack's HSE06 barrier for holes from Si into amorphous SiO₂, as a mean over its interfaces, is 0.60 eV (13%) under the median of 4 laboratories' measurements. This stack's HSE06 barrier for electrons from the valence edge of Si into amorphous SiO₂, as a mean over its interfaces, is 0.63 eV (15%) under the median of 2 laboratories' measurements. A 4×4 k-mesh moved r²SCAN's formation energies of seven defects by up to 0.03 eV (about 1%) in a stack on Si that is 12 Å wide, and a Si vacancy's by 0.18 eV (about 5%) in one of 11 Å. The search for forms had one round unless the method says two, and it can miss a lower one, above all in a glass. After one round, a harder search put some charge over 0.1 eV lower in r²SCAN in 18 of 70 random defects, by 0.55 eV on average (19% of those formation energies) and up to 1.3. After two, a third round did so in 8 of 50 others, by 0.47 eV on average (23% of those formation energies) and up to 1.0. A state with fewer than two unpaired electrons had our DFT code's light search for lower electronic states, and its standard one lowered none of 180 such states. In 139 defects, VASP's r²SCAN levels on the same structures differed by 0.02 eV on average (0.8% of the first layer's HSE06 gap).", "notes": ["In HSE06's charge −2 the added atom has displaced one of the stack's own, which leaves O195 as the interstitial. ", "None of the other charges that were tried gave HSE06 a deep level in that range. This cell can't show a shallow level.", "The defect may have further levels in its own layer's wider gap, since a charge whose orbital lies in the bands of Si can't be kept on it here."], "conventions": "Edges, levels and orbitals count from each functional's own valence edge of Si, where that layer comes nearest to the defect. A formation energy has the Fermi level there, and exchanges atoms with O₂ molecules. Atoms keep their numbers in the clean stack. The near atoms' places count from the defect's centre, with z across the layers. Each is at its periodic image nearest that, so a bond may cross the cell's edge. An IAO charge is an atom's charge in our DFT code's intrinsic atomic orbitals.", "band_edges_eV": {"HSE06": {"Si": {"valence": 0.0, "conduction": 1.13}, "amorphous SiO₂": {"valence": -3.55, "conduction": 3.92}, "amorphous Hf₀.₅Zr₀.₅O₂": {"valence": -3.1, "conduction": 2.2}}, "HISS": {"Si": {"valence": 0.0, "conduction": 1.41}, "amorphous SiO₂": {"valence": -4.06, "conduction": 4.48}, "amorphous Hf₀.₅Zr₀.₅O₂": {"valence": -3.53, "conduction": 2.57}}, "TASK": {"Si": {"valence": 0.0, "conduction": 1.0}, "amorphous SiO₂": {"valence": -3.3, "conduction": 5.2}, "amorphous Hf₀.₅Zr₀.₅O₂": {"valence": -2.84, "conduction": 2.16}}, "r²SCAN": {"Si": {"valence": 0.0, "conduction": 0.76}, "amorphous SiO₂": {"valence": -2.95, "conduction": 3.41}, "amorphous Hf₀.₅Zr₀.₅O₂": {"valence": -2.63, "conduction": 1.59}}, "G₀W₀ from HSE06, in the bulk crystal, on HSE06's scale, with no like correction to the defect's levels": {"known_error": "G₀W₀'s edges aren't shown to be better than the hybrids'. It has no vertex terms or vibrations, its gap of Si is 1.41 eV, or 26% over the 1.12 measured at room temperature, and a start from r²SCAN made seven crystals' gaps 6 to 15% narrower.", "Si": {"valence": -0.55, "conduction": 0.86}}}, "lowest held charges as the Fermi level rises through the gap of Si": {"HSE06": ["−2"], "HISS": ["−2"], "TASK": ["−2"], "r²SCAN": ["−2"]}, "charge_states": [{"charge": "−2", "formation_energy_eV": {"HSE06": -1.97, "HISS": -1.81, "r²SCAN": -2.83}, "in_HSE06": {"net_spin_moment_mu_B": 0, "atoms": [{"atom": "O290", "bonds_angstrom": {"Si282": 1.596, "Zr260": 2.016}, "bond_angles_degrees": [151.6], "iao_charge": -0.88}, {"atom": "Zr144", "bonds_angstrom": {"O190": 2.019, "O229": 2.021, "O130": 2.097, "O158": 2.113, "O263": 2.163, "O196": 2.178}, "iao_charge": 1.58, "iao_charge_in_the_clean_stack": 1.62}, {"atom": "O195", "bonds_angstrom": {"Hf182": 1.921, "Hf253": 2.02}, "bond_angles_degrees": [122.0], "iao_charge": -0.74, "iao_charge_in_the_clean_stack": -0.81}, {"atom": "O190", "bonds_angstrom": {"Zr144": 2.019, "Hf253": 2.171, "Zr260": 2.432, "Hf182": 2.53}, "bond_angles_degrees": [94.1, 96.6, 97.7, 108.7, 131.1, 133.1], "iao_charge": -0.81, "iao_charge_in_the_clean_stack": -0.89}, {"atom": "Si282", "bonds_angstrom": {"O290": 1.596, "O139": 1.618, "O127": 1.63, "O169": 1.642}, "bond_angles_degrees": [101.3, 105.7, 108.0, 110.2, 115.4, 116.7], "iao_charge": 1.76, "iao_charge_in_the_clean_stack": 1.76}], "new_bonds_angstrom": {"Zr144–O190": 2.02, "Hf182–O190": 2.53, "O190–Hf253": 2.17, "Zr260–O290": 2.02, "Si282–O290": 1.6}, "broken_bonds_angstrom": {"Zr144–O195": 4.01, "O190–Si282": 4.32}, "largest_move_of_a_host_atom_angstrom": {"within 5 Å": 3.19, "beyond": 1.82}, "included_correction_for_periodic_images_eV": -0.46, "near_atoms_angstrom": {"O290": [0.0, 0.0, 0.0], "Si282": [-1.41, 0.71, -0.21], "Zr260": [1.75, -0.21, 0.97], "O127": [-2.52, -0.33, 0.39], "O139": [-1.41, 2.18, 0.47], "O249": [1.54, 2.03, 0.99], "O169": [-1.84, 1.06, -1.76], "O221": [2.79, 0.12, -0.7], "O130": [-1.31, 0.63, 2.74], "O237": [1.47, -1.05, -2.63], "O190": [0.78, -1.75, 2.59], "O158": [1.06, 0.68, 2.99], "O259": [2.3, -2.21, 0.68], "Zr230": [-0.15, 2.3, 2.34], "O164": [-0.74, -3.2, 0.42], "Si217": [2.71, -0.04, -2.27], "O220": [-1.28, -0.99, -3.15], "Zr144": [-0.23, -0.68, 3.97], "Hf182": [-0.87, -3.66, 2.37], "Hf253": [2.5, -3.05, 2.76], "O195": [0.92, -4.29, 2.69], "O263": [-1.0, -2.67, 4.29], "O196": [-2.18, -0.43, 4.91], "O229": [0.25, -0.71, 5.94]}}, "change of HSE06's formation energy in a cell of twice the area, eV": 0.06, "higher_forms_without_the_electronic_search": {"r²SCAN": [{"eV_higher": 1.96, "net_spin_moment_mu_B": 0, "new_bonds_angstrom": {"O190–Zr230": 2.18, "O237–Zr260": 2.08, "Zr245–O249": 2.56, "Si251–O290": 1.58, "Si282–O290": 1.71}, "broken_bonds_angstrom": {"O237–Si251": 3.21}}, {"eV_higher": 2.35, "net_spin_moment_mu_B": 0, "new_bonds_angstrom": {"O190–Zr230": 2.12, "Si251–O290": 1.71, "Si282–O290": 1.66}}, {"eV_higher": 2.42, "net_spin_moment_mu_B": 0, "new_bonds_angstrom": {"O190–Zr230": 2.2, "Si251–O290": 1.73, "Si282–O290": 1.59}, "broken_bonds_angstrom": {"O139–Si282": 2.69}}, {"eV_higher": 2.88, "net_spin_moment_mu_B": 0, "new_bonds_angstrom": {"O190–Zr230": 2.17, "Zr245–O249": 2.5, "Si251–O290": 1.72, "Zr260–O290": 1.97}}, {"eV_higher": 2.91, "net_spin_moment_mu_B": 0, "new_bonds_angstrom": {"Si138–O290": 1.79, "Hf239–O290": 1.87}, "broken_bonds_angstrom": {"O132–Hf285": 3.23, "O231–Hf239": 3.4, "Hf239–O256": 3.4, "Hf239–O273": 3.7}}]}}], "to_add_to_HSE06's_formation_energies_eV": {"with O from amorphous SiO₂ that is in equilibrium with the element Si": 4.29}, "charges_tried_and_not_held": {"HSE06": {"−1": "a hole lay in the stack's own filled states, wholly or in part"}}, "agreement_of_the_functionals": {"formation_energies_of_one_sign": "1 of 1"}, "run_times": ["r²SCAN relaxation in our DFT code, 22 runs (289 to 290 atoms): 114 to 1,425 s each on 16 vCPUs (AMD EPYC, AMD EPYC 9755, Intel Xeon).", "search of the defect's forms with the learned potential PET-MAD, 2 runs (290 atoms): 630 to 716 s each on 16 vCPUs (AMD EPYC).", "r²SCAN single point with a search for lower states in our DFT code, 2 runs (289 to 290 atoms): 189 to 353 s each on 32 vCPUs (AMD EPYC, AMD EPYC 9755).", "r²SCAN rough single points on the proposed forms in our DFT code, 5 runs (290 atoms): 199 to 685 s each on 16 vCPUs (AMD EPYC, Intel Xeon).", "relaxations with a learned potential, and not DFT, 4 runs (290 atoms): 5 to 18 s each on one shared H100.", "HSE06 relaxation in our DFT code, 3 runs (289 to 290 atoms): 484 to 2,258 s each on 32 vCPUs (AMD EPYC, Intel Xeon).", "HSE06 single point with a search for lower states in our DFT code, 2 runs (289 to 290 atoms): 1,316 to 1,494 s each on 32 vCPUs (AMD EPYC).", "HISS single point with a search for lower states in our DFT code, 2 runs (289 to 290 atoms): 1,552 to 4,885 s each on 32 vCPUs (AMD EPYC, Intel Xeon).", "TASK single point with a search for lower states in our DFT code, 2 runs (289 to 290 atoms): 173 to 280 s each on 32 vCPUs (AMD EPYC).", "HSE06 relaxation in our DFT code (578 atoms): 70 s on one H200.", "HSE06 relaxation in our DFT code (579 atoms): 76 s on one H100."]}